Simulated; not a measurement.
{"formula": "CdSe", "space_group": "P6_3mc", "property": "the band gap in the modified Becke–Johnson potential, a semilocal stand-in for a hybrid", "method": {"name": "the mBJ potential, starting from the crystal as relaxed in r²SCAN+rVV10", "program": "VASP 6.6.1", "run_in": "mBJ", "in_general": "Tran and Blaha's potential (2009) is made for gaps. It is self-consistent on the ground state's structure and magnetic order, without spin–orbit coupling. In our tests against measured gaps, it erred by 0.2 eV without bias for 29 common s–p semiconductors, where r²SCAN was 0.55 too low. mBJ averaged 0.7 too low for wide-gap insulators, 0.4 for empty d shells and 1.3 for copper(I). Open d shells can be far off. VASP gives the potential and its levels, and our own scripts find the band edges.", "caveats": ["The authors of mBJ fitted its two parameters to the measured band gaps of 23 solids, and this crystal may have been among them."]}, "structure": {"cell": {"a": 4.317, "c": 7.041}, "sites": [["Cd", "2b", "1/3", "2/3", 0], ["Se", "2b", "1/3", "2/3", 0.3759]], "relaxed_in": "r²SCAN+rVV10", "starting_structure": "a measured one from the Crystallography Open Database"}, "values": {"band_gap_in_mBJ_in_eV": 1.95, "excess_of_the_least_direct_gap_over_the_band_gap_in_mBJ_in_eV": 0}, "notes_on_the_results": {"notes": ["Band gap in mBJ, by VASP, on the structure that r²SCAN+rVV10 gave: 1.95 eV, direct, at Γ.", "The potential's strength c, which follows from the cell's mean of |∇ρ|/ρ, is 1.28. Becke and Johnson's own potential has c = 1.", "Band gap in r²SCAN+rVV10 itself, by our DFT code in the ground state: 1.09 eV, direct, at Γ."]}, "run_times": {"this_calculation": ["VASP, mBJ ground state and band-edge search (4 atoms, 108 k-points): 58 s on 16 vCPUs (AMD EPYC)."]}}